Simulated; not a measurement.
{"formula": "Ti4GeSi7", "space_group": "I2_12_12_1", "property": "vacancy", "of": {"defect": "Ge vacancy", "charge": 0}, "method": {"name": "r²SCAN supercell, relaxed in a fixed cell", "program": "dft", "known_error": "In 25 pure metals the vacancy's energy was 0.3 eV from the measured one on average and up to 1.1 eV off; no alloy or metallic compound was checked, and of magnetic compounds only two oxides, whose O vacancies were 0.3 and 0.9 eV too high."}, "notes": ["It is in a supercell of 96 atoms that repeats every 11.9 Å."], "caution": "Some of these results are doubtful; see the notes after them.", "values": {"formation_energy_with_its_atom_put_in_its_element_eV": 2.16, "the_same_with_no_atom_moved_eV": 2.35, "element_as": "Ge (space group Fd-3m)", "change_of_net_moment_muB": 0.0}, "structure": {"cell": {"a": 8.28, "b": 8.553, "c": 9.618}, "sites": [["Ti", "4a", 0.2494, 0, 0.25], ["Ti", "4b", 0.25, 0.5006, 0], ["Ti", "4c", 0, 0.25, 0.3747], ["Ti", "4c", 0, 0.25, 0.8766], ["Ge", "4a", 0.5862, 0, 0.25], ["Si", "4a", 0.9164, 0, 0.25], ["Si", "8d", 0.0894, 0.0015, 0.0031], ["Si", "8d", 0.1624, 0.2509, 0.1257], ["Si", "8d", 0.1633, 0.2461, 0.6218]], "relaxed_in": "r²SCAN", "starting_structure": "an ordered model of a disordered alloy, made by putting other elements into a structure from the Materials Project or the Crystallography Open Database and relaxing it with the learned potential PET-OMat"}, "ground_state": {"method": "r²SCAN", "program": "dft", "energy_above_hull_meV_per_atom": 45, "magnetic_order": "none"}, "notes_on_the_results": {"notes": ["Relaxing moves the nearest atoms: 5 Ti by 0.01 Å inwards on average; 5 Si by 0.08 Å inwards on average.", "A learned potential (PET-OMat) gave DFT its first guess, and found no other low minimum by pushing the atoms around this vacancy.", "The crystal lies above a mixture that has elemental Ge, so Ge's chemical potential in it may be above the element's, which would raise the energy by as much."]}, "run_times": {"this_property": ["The learned potential PET-OMat, relaxations of a supercell with a vacancy (95 atoms, 1 defect position): 27 s on 16 vCPUs (AMD EPYC).", "r²SCAN relaxation in a fixed cell, 2 runs (16 k-points, 4 steps): 57 s (95 atoms) and 67 s (96 atoms) on 16 vCPUs (AMD EPYC).", "r²SCAN single point, 4 runs (95 atoms): from 51 s (16 k-points) to 4.6 min (5×5×5 k-mesh) on 16 vCPUs (AMD EPYC), summing to 9.1 min.", "r²SCAN single point, 2 runs (24 atoms): 23 s (4×4×4 k-mesh) and 2.1 min (500 k-points) on 4 vCPUs.", "Together these used 3.3 vCPU-hours.", "Its runs, timed or not, include those on the perfect crystal, but not any shared ones behind its element's energy."]}}